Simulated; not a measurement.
{"formula": "Sr2YFe2GaO7", "space_group": "Cc", "property": "altermagnetism and spin splitting", "method": {"name": "r²SCAN+U (U = 2.5 eV on Fe)", "program": "dft", "known_error": "Its classing of a given order agreed with a second analysis for all 137 antiferromagnets in our tests, so it is as sure as the calculated order and structure."}, "notes": ["These values belong to the calculated collinear order, which may well not be the real one, and another order would have others.", "The remaining notes are on the crystal's structure and ground state.", "In our tests on oxides, the gap in r²SCAN with a U missed measured ones by 0.5 eV on average, and was about as often too wide as too narrow.", "r²SCAN+U can choose the wrong magnetic order, or give one to a crystal that really has none."], "caution": "The crystal's structure or ground state is in some doubt; see the notes after the results.", "structure": {"cell": {"a": 22.639, "b": 5.846, "c": 5.566, "beta": 101.95}, "sites": [["Sr", "4a", 0, 0.2157, 0], ["Sr", "4a", 0.1926, 0.2241, 0.1622], ["Y", "4a", 0.3453, 0.2898, 0.3293], ["Fe", "4a", 0.2658, 0.2416, 0.7376], ["Fe", "4a", 0.4265, 0.224, 0.933], ["Ga", "4a", 0.0956, 0.3244, 0.5621], ["O", "4a", 0.0232, 0.189, 0.5641], ["O", "4a", 0.0959, 0.3953, 0.2305], ["O", "4a", 0.1678, 0.1876, 0.6875], ["O", "4a", 0.2788, 0.4519, 0.0165], ["O", "4a", 0.2801, 0.0577, 0.4656], ["O", "4a", 0.4086, 0.4404, 0.6599], ["O", "4a", 0.4174, 0.0665, 0.2325]], "relaxed_in": "r²SCAN+U (U = 2.5 eV on Fe)", "starting_structure": "a calculated one from the Materials Project"}, "values": {"is_altermagnet": false, "largest_spin_moment_within_a_sphere_μB": 3.28, "best_other_order_less_best_altermagnet_meV_per_magnetic_atom": -1.1}, "ground_state": {"method": "r²SCAN+U", "program": "dft", "energy_above_hull_meV_per_atom": 59, "magnetic_order": "antiferromagnetic"}, "notes_on_the_results": {"notes": ["In the calculated order, spins are opposed in all of the Fe1–Fe2 pairs at 3.58 Å and in all of the Fe2–Fe2 pairs at 3.82 Å. An element's sites are numbered as they come in the structure. The real crystal's pattern can be another.", "It isn't an altermagnet, since a translation takes one spin's atoms to the other's, which makes the two spins' bands the same at every k-point. Of the orders that were searched, the best altermagnet lies 1.1 meV per Fe higher. That compares the best order of each sort on the structure and k-points of the search's rougher runs, and so leaves out what each gains by relaxing. The two oppose about the same shares of the near pairs of spins, so a list of orders by those shares may show them as one.", "The remaining notes are on the crystal's structure and ground state.", "The crystal's relaxation moved far from the starting structure.", "The lowest calculated mixture of competing phases rests on the fitted energy of Fe, with which that metal's compounds are usually off by 0.1 eV for each of its atoms, and seldom by over 0.3. Alloys and other metal-rich compounds of Fe are left out in r²SCAN+U, and one of them might lower the mixture."]}}